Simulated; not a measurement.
{"material": "amorphous Ga₀.₇Ta₀.₃O₁.₈ on InP", "family": "amorphous insulators on silicon, germanium and other cubic channels", "design": {"channel": "InP", "host": "Ga", "guest": "Ta", "share": 0.3, "nitrogen": 0}, "what": "one periodic stack of amorphous Ga₀.₇Ta₀.₃O₁.₈ and InP(001), with two interfaces", "formula": "Ga39In48Ta17O113P40", "method": "A stack is periodic, with two abrupt interfaces on InP(001), and has no native oxide, interlayer, hydrogen or fixed charge. Both of the channel's faces end in In. The insulator has just enough extra anions to take the electrons of the faces' cut bonds. The insulator was melted and quenched between the faces by the learned potential PET-MAD, with every mass set to 25 u, under restraints that keep the channel whole, its back bonds free of anions, the anions apart and the film unpolarised. Then r²SCAN relaxed it for up to about eight steps at one k-point, with the channel's inner planes held, and lined up the two sides by the potentials at their atoms. The insulator's edges are medians over 6 cells of the glass alone, which PET-MAD quenched and r²SCAN relaxed. They are from PBE0 with 1/ε∞ of exact exchange, in one snapshot of PET-MAD's zero-point and 300 K vibrations. The channel's edges are HSE06's at r²SCAN's lattice, with the valence edge raised as spin–orbit coupling raises r²SCAN's. The code is our DFT code, but for the channel's lattice and spin–orbit shift and the glass's ε∞, which are VASP's.", "check_against_measurements": {"summary": "This method failed its check, against internal photoemission from one group on 12 channels and photoemission from seven groups on silicon. Between channels, a change in the insulator's conduction edge over the channel's valence edge was 0.68 eV off (root mean square), where 0.5 was allowed and predicting no change gives 0.70. A change of insulator was 0.69 eV off for electrons, against 0.64, and 0.87 for holes, against 0.92. Without silica, both were about twice as far off as predicting no change. Against internal photoemission, the conduction edges of insulators other than silica lay 0.5 eV too low on silicon, on average, and 0.5 eV too high on germanium. Barriers for holes were 0.7 eV too high on average, and Al₂O₃'s and HfO₂'s on silicon 0.9 to 2.3 eV too high. Nine of the alloy channels weren't compared, SiGe among them. The channel's gap, which the barrier for electrons subtracts, is unchecked, as are the density, the permittivity and the bonds.", "properties": {}}, "caveats": ["The potential feels no long-range field, and it sets where the ions near the interface end up, and so the interface's dipole. Melting eight pairs again in r²SCAN moved their mean barriers by up to 0.7 eV, and the standard errors leave that out.", "A stack has a gap if r²SCAN gives it over 0.3 eV at its one k-point. The others are averaged in, and the mean is unsound if they are the majority.", "By our own rule, a cell is partly crystallised if its cations' strongest Bragg peak is over half a perfect crystal's. Glassy ones have 0.15 to 0.4 of it, and some lie between.", "The hybrid's gaps of these glasses can miss those of real films by about 2 eV either way. Silica's is 9.9 eV against a measured 8.9 (Afanas'ev and Stesmans, 2000)."], "this_stack": {"electron_barrier_ev": 2.011, "hole_barrier_ev": 2.313, "r2scan_gap_at_one_k_point_ev": 1.827}, "mean_of_all_stacks": {"electron_barrier_ev": 1.548, "hole_barrier_ev": 2.777, "percent_with_a_gap": 100.0}, "partly_crystallised": false, "strongest_bragg_peak_of_the_cations": 0.184, "mean_atom_of_the_channel_faces": {"bonds_to_insulator_anions": 2.562, "bonds_to_insulator_cations": 0.312, "bonds_along_the_face": 0.0, "share_with_under_four_bonds": 0.0}, "largest_force_left_ev_angstrom": 0.338, "quench_ps": 14.1, "structure_from_learned_potential": {"lattice_angstrom": [[11.81, 0.0, 0.0], [0.0, 11.81, 0.0], [0.0, 0.0, 32.958]], "sites_fractional": [["In", 0.9806, 0.9801, 0.4455], ["In", 0.2555, 0.2445, 0.4577], ["In", 0.0076, 0.5022, 0.4435], ["In", 0.2728, 0.7441, 0.4482], ["In", 0.4975, 0.9946, 0.4382], ["In", 0.725, 0.2306, 0.4518], ["In", 0.5334, 0.5227, 0.4502], ["In", 0.7546, 0.7565, 0.4423], ["P", 0.1333, 0.3647, 0.4044], ["P", 0.3674, 0.13, 0.4039], ["P", 0.1323, 0.8711, 0.4065], ["P", 0.3869, 0.616, 0.4019], ["P", 0.6279, 0.3724, 0.405], ["P", 0.876, 0.1323, 0.4055], ["P", 0.6259, 0.872, 0.3959], ["P", 0.878, 0.6234, 0.4017], ["In", 0.0021, 0.2517, 0.3591], ["In", 0.2474, 0.9999, 0.3587], ["In", 0.0047, 0.7514, 0.3584], ["In", 0.2503, 0.4965, 0.3593], ["In", 0.4992, 0.2523, 0.3589], ["In", 0.755, 0.0055, 0.3582], ["In", 0.4974, 0.7465, 0.3562], ["In", 0.7495, 0.4973, 0.3583], ["P", 0.125, 0.125, 0.3135], ["P", 0.375, 0.375, 0.3135], ["P", 0.125, 0.625, 0.3135], ["P", 0.375, 0.875, 0.3135], ["P", 0.625, 0.125, 0.3135], ["P", 0.875, 0.375, 0.3135], ["P", 0.625, 0.625, 0.3135], ["P", 0.875, 0.875, 0.3135], ["In", 0.0, 0.0, 0.2687], ["In", 0.25, 0.25, 0.2687], ["In", 0.0, 0.5, 0.2687], ["In", 0.25, 0.75, 0.2687], ["In", 0.5, 0.0, 0.2687], ["In", 0.75, 0.25, 0.2687], ["In", 0.5, 0.5, 0.2687], ["In", 0.75, 0.75, 0.2687], ["P", 0.125, 0.375, 0.224], ["P", 0.375, 0.125, 0.224], ["P", 0.125, 0.875, 0.224], ["P", 0.375, 0.625, 0.224], ["P", 0.625, 0.375, 0.224], ["P", 0.875, 0.125, 0.224], ["P", 0.625, 0.875, 0.224], ["P", 0.875, 0.625, 0.224], ["In", 0.0, 0.25, 0.1792], ["In", 0.25, 0.0, 0.1792], ["In", 0.0, 0.75, 0.1792], ["In", 0.25, 0.5, 0.1792], ["In", 0.5, 0.25, 0.1792], ["In", 0.75, 0.0, 0.1792], ["In", 0.5, 0.75, 0.1792], ["In", 0.75, 0.5, 0.1792], ["P", 0.125, 0.125, 0.1344], ["P", 0.375, 0.375, 0.1344], ["P", 0.125, 0.625, 0.1344], ["P", 0.375, 0.875, 0.1344], ["P", 0.625, 0.125, 0.1344], ["P", 0.875, 0.375, 0.1344], ["P", 0.625, 0.625, 0.1344], ["P", 0.875, 0.875, 0.1344], ["In", 0.99, 0.0107, 0.0897], ["In", 0.2444, 0.2573, 0.0906], ["In", 0.0034, 0.4991, 0.091], ["In", 0.2523, 0.749, 0.0883], ["In", 0.4992, 0.0009, 0.0882], ["In", 0.7454, 0.2519, 0.0881], ["In", 0.4971, 0.5074, 0.0869], ["In", 0.7469, 0.7492, 0.0912], ["P", 0.1227, 0.3792, 0.0438], ["P", 0.3735, 0.1385, 0.0476], ["P", 0.1262, 0.8889, 0.0483], ["P", 0.3684, 0.6232, 0.0395], ["P", 0.6329, 0.3884, 0.0396], ["P", 0.8525, 0.1162, 0.0419], ["P", 0.6138, 0.857, 0.0464], ["P", 0.8742, 0.6212, 0.0486], ["In", 0.9834, 0.2516, 0.0068], ["In", 0.2336, 0.0265, 0.0032], ["In", 0.9772, 0.7753, 0.0136], ["In", 0.2466, 0.4916, 0.9917], ["In", 0.4966, 0.2655, 0.0017], ["In", 0.7245, 0.9679, 0.9945], ["In", 0.475, 0.7669, 0.9925], ["In", 0.7786, 0.4956, 0.9947], ["O", 0.7354, 0.6186, 0.8632], ["O", 0.3358, 0.8166, 0.8927], ["O", 0.3781, 0.4077, 0.8895], ["Ga", 0.4943, 0.8135, 0.5123], ["Ta", 0.9658, 0.8129, 0.836], ["O", 0.2084, 0.871, 0.7389], ["O", 0.0308, 0.6863, 0.6266], ["Ta", 0.8825, 0.1731, 0.7561], ["O", 0.622, 0.6786, 0.7894], ["O", 0.1683, 0.3259, 0.7296], ["Ga", 0.1085, 0.0531, 0.5301], ["Ga", 0.351, 0.653, 0.9006], ["Ga", 0.8152, 0.6552, 0.9089], ["O", 0.6669, 0.1142, 0.6048], ["Ga", 0.7392, 0.1354, 0.6585], ["Ga", 0.1199, 0.2127, 0.696], ["O", 0.19, 0.0554, 0.8704], ["O", 0.1272, 0.0638, 0.7114], ["Ga", 0.9727, 0.4219, 0.9236], ["O", 0.6466, 0.6441, 0.4711], ["O", 0.0107, 0.1051, 0.5678], ["Ga", 0.0828, 0.3198, 0.5176], ["O", 0.3632, 0.1977, 0.8611], ["O", 0.7262, 0.51, 0.5315], ["Ga", 0.0236, 0.4587, 0.6039], ["O", 0.0468, 0.7359, 0.957], ["O", 0.2146, 0.5961, 0.876], ["O", 0.8166, 0.7344, 0.6636], ["O", 0.4812, 0.0037, 0.8984], ["O", 0.4834, 0.209, 0.937], ["O", 0.0224, 0.9406, 0.5062], ["O", 0.1068, 0.5269, 0.7858], ["O", 0.7224, 0.7047, 0.5859], ["O", 0.5066, 0.1723, 0.7483], ["Ta", 0.327, 0.9327, 0.5941], ["Ga", 0.7203, 0.9768, 0.4963], ["Ta", 0.0601, 0.934, 0.73], ["Ga", 0.239, 0.1494, 0.8278], ["Ga", 0.5458, 0.0385, 0.777], ["O", 0.0116, 0.6522, 0.7154], ["O", 0.6528, 0.9255, 0.7812], ["O", 0.5876, 0.0935, 0.9893], ["Ta", 0.7753, 0.6249, 0.8092], ["O", 0.116, 0.1758, 0.4941], ["Ga", 0.8455, 0.4074, 0.5373], ["O", 0.5335, 0.6781, 0.5387], ["O", 0.9532, 0.5735, 0.9068], ["O", 0.573, 0.8153, 0.8566], ["Ta", 0.1588, 0.6861, 0.5946], ["O", 0.4784, 0.6985, 0.9331], ["O", 0.7389, 0.0087, 0.8732], ["O", 0.3639, 0.208, 0.5059], ["O", 0.8235, 0.9127, 0.461], ["O", 0.3443, 0.6667, 0.6003], ["Ga", 0.6428, 0.208, 0.7211], ["Ga", 0.6799, 0.7575, 0.6376], ["Ta", 0.1637, 0.3813, 0.7821], ["O", 0.9701, 0.3679, 0.8722], ["O", 0.3771, 0.7208, 0.6932], ["O", 0.8714, 0.0931, 0.6314], ["O", 0.4093, 0.8612, 0.4692], ["O", 0.723, 0.2834, 0.6774], ["Ga", 0.6937, 0.9032, 0.8378], ["Ga", 0.5487, 0.0231, 0.6314], ["O", 0.9645, 0.4008, 0.4945], ["O", 0.3477, 0.3545, 0.9715], ["O", 0.2286, 0.0111, 0.5602], ["O", 0.0665, 0.3221, 0.5727], ["O", 0.1582, 0.5137, 0.6256], ["O", 0.883, 0.8946, 0.9769], ["O", 0.5708, 0.6464, 0.6436], ["O", 0.9624, 0.134, 0.9043], ["Ga", 0.7862, 0.9863, 0.5937], ["Ta", 0.8768, 0.3425, 0.8283], ["O", 0.1298, 0.6202, 0.4634], ["O", 0.957, 0.3189, 0.7768], ["Ga", 0.9743, 0.859, 0.9315], ["O", 0.1089, 0.4758, 0.945], ["O", 0.3095, 0.4134, 0.7981], ["O", 0.8481, 0.7315, 0.5133], ["O", 0.5913, 0.1354, 0.8227], ["O", 0.645, 0.8474, 0.5105], ["O", 0.3037, 0.1002, 0.9468], ["O", 0.7974, 0.699, 0.7507], ["Ta", 0.4192, 0.6292, 0.6505], ["O", 0.0937, 0.1323, 0.978], ["O", 0.8137, 0.4913, 0.7025], ["Ga", 0.6708, 0.7906, 0.7499], ["Ga", 0.2886, 0.4403, 0.6086], ["O", 0.6291, 0.0826, 0.4703], ["Ga", 0.8633, 0.6328, 0.7041], ["O", 0.5455, 0.4058, 0.814], ["Ga", 0.6333, 0.2859, 0.8149], ["O", 0.3152, 0.2934, 0.592], ["O", 0.2789, 0.0887, 0.7769], ["O", 0.8388, 0.2759, 0.5794], ["O", 0.4762, 0.4164, 0.4953], ["Ga", 0.3633, 0.1231, 0.729], ["O", 0.592, 0.0948, 0.6784], ["O", 0.404, 0.4659, 0.569], ["O", 0.564, 0.257, 0.5541], ["O", 0.2185, 0.8316, 0.6158], ["O", 0.893, 0.3704, 0.9679], ["O", 0.4033, 0.7747, 0.7841], ["O", 0.7644, 0.2808, 0.5089], ["O", 0.9921, 0.8877, 0.6829], ["O", 0.1969, 0.563, 0.5564], ["Ga", 0.4992, 0.837, 0.9049], ["Ta", 0.9739, 0.2092, 0.6062], ["O", 0.9237, 0.5113, 0.5691], ["O", 0.8796, 0.172, 0.8188], ["O", 0.3035, 0.1915, 0.6857], ["O", 0.4337, 0.6053, 0.8527], ["Ta", 0.3133, 0.9035, 0.7816], ["O", 0.1405, 0.2626, 0.8199], ["O", 0.3766, 0.4801, 0.6549], ["O", 0.9032, 0.8766, 0.5899], ["O", 0.4204, 0.8718, 0.5566], ["Ga", 0.9396, 0.8043, 0.6397], ["O", 0.7423, 0.3082, 0.8546], ["Ga", 0.4727, 0.0917, 0.8539], ["O", 0.9699, 0.9644, 0.8457], ["Ta", 0.4678, 0.0394, 0.9549], ["O", 0.5749, 0.8986, 0.9524], ["Ga", 0.712, 0.1995, 0.5556], ["O", 0.7735, 0.1044, 0.7194], ["O", 0.0837, 0.7722, 0.877], ["O", 0.8051, 0.4722, 0.8019], ["O", 0.6727, 0.9105, 0.6231], ["O", 0.9617, 0.3557, 0.6413], ["O", 0.1241, 0.1919, 0.6389], ["O", 0.7253, 0.2583, 0.7679], ["O", 0.3919, 0.0789, 0.6121], ["Ta", 0.1109, 0.1157, 0.9196], ["Ga", 0.8706, 0.0769, 0.8624], ["Ga", 0.2088, 0.5465, 0.5023], ["O", 0.7458, 0.6196, 0.9552], ["Ga", 0.0313, 0.6508, 0.7685], ["O", 0.1806, 0.2612, 0.9116], ["O", 0.0919, 0.7568, 0.5508], ["O", 0.2548, 0.6326, 0.9505], ["Ga", 0.4994, 0.7128, 0.8214], ["Ga", 0.4596, 0.8548, 0.6956], ["O", 0.2158, 0.3899, 0.4993], ["Ta", 0.4324, 0.3198, 0.537], ["Ga", 0.4168, 0.4522, 0.8364], ["O", 0.2139, 0.8861, 0.8229], ["Ta", 0.1141, 0.6253, 0.9172], ["O", 0.8746, 0.797, 0.8949], ["O", 0.4461, 0.8986, 0.6418], ["Ta", 0.7069, 0.6638, 0.533], ["O", 0.9597, 0.0337, 0.7606], ["O", 0.4227, 0.9688, 0.7326], ["O", 0.9544, 0.2342, 0.7067], ["O", 0.0275, 0.8147, 0.7806], ["Ta", 0.3414, 0.2803, 0.9183], ["O", 0.3811, 0.9259, 0.985], ["O", 0.7727, 0.0487, 0.5416], ["O", 0.9394, 0.6463, 0.8168], ["O", 0.1077, 0.9455, 0.9268], ["Ga", 0.2026, 0.8907, 0.8793], ["Ga", 0.2867, 0.1857, 0.6302], ["O", 0.8054, 0.8053, 0.8211], ["Ga", 0.8619, 0.3608, 0.6845], ["O", 0.3381, 0.64, 0.4992], ["Ga", 0.9562, 0.8218, 0.5379], ["Ga", 0.4009, 0.6079, 0.5495], ["O", 0.6079, 0.8138, 0.7011], ["O", 0.4365, 0.9851, 0.8144]]}, "structure_after_r2scan": {"lattice_angstrom": [[11.81, 0.0, 0.0], [0.0, 11.81, 0.0], [0.0, 0.0, 32.958]], "sites_fractional": [["In", 0.9815, 0.9833, 0.446], ["In", 0.2542, 0.2402, 0.4583], ["In", 0.0095, 0.5057, 0.4443], ["In", 0.2767, 0.7423, 0.4439], ["In", 0.4981, 0.995, 0.4388], ["In", 0.7231, 0.2361, 0.4508], ["In", 0.5155, 0.5296, 0.4539], ["In", 0.7526, 0.7554, 0.4463], ["P", 0.1342, 0.3654, 0.4057], ["P", 0.369, 0.131, 0.4041], ["P", 0.1315, 0.8734, 0.4065], ["P", 0.3883, 0.6173, 0.3975], ["P", 0.6226, 0.3803, 0.4068], ["P", 0.8756, 0.1343, 0.406], ["P", 0.6279, 0.8716, 0.3977], ["P", 0.8767, 0.6259, 0.4034], ["In", 0.0028, 0.2524, 0.3593], ["In", 0.2484, 0.0007, 0.3586], ["In", 0.004, 0.7515, 0.3589], ["In", 0.2486, 0.4958, 0.3586], ["In", 0.5022, 0.2553, 0.3594], ["In", 0.7553, 0.0056, 0.3587], ["In", 0.5016, 0.7508, 0.3553], ["In", 0.7491, 0.4975, 0.3593], ["P", 0.125, 0.125, 0.3135], ["P", 0.375, 0.375, 0.3135], ["P", 0.125, 0.625, 0.3135], ["P", 0.375, 0.875, 0.3135], ["P", 0.625, 0.125, 0.3135], ["P", 0.875, 0.375, 0.3135], ["P", 0.625, 0.625, 0.3135], ["P", 0.875, 0.875, 0.3135], ["In", 0.0, 0.0, 0.2687], ["In", 0.25, 0.25, 0.2687], ["In", 0.0, 0.5, 0.2687], ["In", 0.25, 0.75, 0.2687], ["In", 0.5, 0.0, 0.2687], ["In", 0.75, 0.25, 0.2687], ["In", 0.5, 0.5, 0.2687], ["In", 0.75, 0.75, 0.2687], ["P", 0.125, 0.375, 0.224], ["P", 0.375, 0.125, 0.224], ["P", 0.125, 0.875, 0.224], ["P", 0.375, 0.625, 0.224], ["P", 0.625, 0.375, 0.224], ["P", 0.875, 0.125, 0.224], ["P", 0.625, 0.875, 0.224], ["P", 0.875, 0.625, 0.224], ["In", 0.0, 0.25, 0.1792], ["In", 0.25, 0.0, 0.1792], ["In", 0.0, 0.75, 0.1792], ["In", 0.25, 0.5, 0.1792], ["In", 0.5, 0.25, 0.1792], ["In", 0.75, 0.0, 0.1792], ["In", 0.5, 0.75, 0.1792], ["In", 0.75, 0.5, 0.1792], ["P", 0.125, 0.125, 0.1344], ["P", 0.375, 0.375, 0.1344], ["P", 0.125, 0.625, 0.1344], ["P", 0.375, 0.875, 0.1344], ["P", 0.625, 0.125, 0.1344], ["P", 0.875, 0.375, 0.1344], ["P", 0.625, 0.625, 0.1344], ["P", 0.875, 0.875, 0.1344], ["In", 0.9917, 0.0091, 0.0898], ["In", 0.2462, 0.2549, 0.0902], ["In", 0.0042, 0.4977, 0.0914], ["In", 0.254, 0.7468, 0.0887], ["In", 0.4995, 0.9998, 0.0882], ["In", 0.7459, 0.2506, 0.0883], ["In", 0.4974, 0.5061, 0.0872], ["In", 0.7477, 0.748, 0.0914], ["P", 0.1206, 0.3754, 0.0438], ["P", 0.3719, 0.1333, 0.0467], ["P", 0.1277, 0.8865, 0.0487], ["P", 0.3674, 0.6193, 0.0397], ["P", 0.6312, 0.3844, 0.0398], ["P", 0.8521, 0.113, 0.0422], ["P", 0.6126, 0.8535, 0.0465], ["P", 0.8718, 0.6158, 0.0488], ["In", 0.9811, 0.249, 0.0067], ["In", 0.2322, 0.0199, 0.0011], ["In", 0.9782, 0.77, 0.016], ["In", 0.2457, 0.4837, 0.9924], ["In", 0.4972, 0.2588, 0.0012], ["In", 0.7265, 0.9659, 0.9963], ["In", 0.4751, 0.7616, 0.9927], ["In", 0.7767, 0.4893, 0.9951], ["O", 0.7356, 0.611, 0.8641], ["O", 0.3337, 0.8114, 0.8961], ["O", 0.3678, 0.4017, 0.8897], ["Ga", 0.4947, 0.814, 0.5119], ["Ta", 0.9619, 0.8128, 0.8406], ["O", 0.2104, 0.8548, 0.7412], ["O", 0.0419, 0.6848, 0.6296], ["Ta", 0.8832, 0.1535, 0.758], ["O", 0.623, 0.6718, 0.7901], ["O", 0.1642, 0.306, 0.731], ["Ga", 0.1078, 0.0535, 0.5313], ["Ga", 0.3483, 0.6471, 0.9014], ["Ga", 0.8113, 0.6497, 0.9105], ["O", 0.6584, 0.1184, 0.6003], ["Ga", 0.7265, 0.1851, 0.645], ["Ga", 0.1224, 0.187, 0.6981], ["O", 0.184, 0.0496, 0.8716], ["O", 0.1329, 0.04, 0.7136], ["Ga", 0.9698, 0.4159, 0.9228], ["O", 0.6439, 0.6395, 0.4743], ["O", 0.0086, 0.1025, 0.5693], ["Ga", 0.0791, 0.3192, 0.5175], ["O", 0.3614, 0.1899, 0.8617], ["O", 0.7221, 0.5091, 0.5372], ["Ga", 0.0253, 0.4565, 0.6044], ["O", 0.0488, 0.7294, 0.9593], ["O", 0.2088, 0.5979, 0.876], ["O", 0.8239, 0.7311, 0.6627], ["O", 0.481, 0.998, 0.8981], ["O", 0.4835, 0.2042, 0.9366], ["O", 0.0238, 0.9404, 0.5068], ["O", 0.0937, 0.519, 0.7777], ["O", 0.7166, 0.7145, 0.5872], ["O", 0.5109, 0.1645, 0.7471], ["Ta", 0.3333, 0.9381, 0.5942], ["Ga", 0.7217, 0.9795, 0.4956], ["Ta", 0.058, 0.9076, 0.7294], ["Ga", 0.2377, 0.1417, 0.8288], ["Ga", 0.5531, 0.0365, 0.7778], ["O", 0.0173, 0.7159, 0.7219], ["O", 0.6511, 0.9163, 0.7827], ["O", 0.59, 0.0894, 0.9885], ["Ta", 0.7775, 0.624, 0.8105], ["O", 0.1103, 0.1751, 0.4945], ["Ga", 0.8447, 0.4088, 0.5393], ["O", 0.5293, 0.6827, 0.5412], ["O", 0.9506, 0.5693, 0.9082], ["O", 0.5697, 0.8049, 0.8578], ["Ta", 0.1658, 0.6921, 0.5944], ["O", 0.4769, 0.69, 0.9335], ["O", 0.7289, 0.0045, 0.874], ["O", 0.3525, 0.1928, 0.5082], ["O", 0.8267, 0.9132, 0.4619], ["O", 0.3564, 0.6622, 0.6051], ["Ga", 0.6529, 0.2061, 0.7228], ["Ga", 0.6817, 0.7612, 0.6408], ["Ta", 0.1427, 0.3675, 0.7818], ["O", 0.9608, 0.3656, 0.8706], ["O", 0.3808, 0.7147, 0.6937], ["O", 0.861, 0.1039, 0.632], ["O", 0.4074, 0.8572, 0.4688], ["O", 0.7421, 0.2971, 0.682], ["Ga", 0.6873, 0.8955, 0.8393], ["Ga", 0.5537, 0.0255, 0.6345], ["O", 0.9642, 0.4057, 0.4958], ["O", 0.3462, 0.3474, 0.9716], ["O", 0.2281, 0.0136, 0.5623], ["O", 0.0621, 0.3188, 0.5727], ["O", 0.1684, 0.5154, 0.6139], ["O", 0.8843, 0.8891, 0.9789], ["O", 0.5816, 0.64, 0.647], ["O", 0.9515, 0.1348, 0.9054], ["Ga", 0.7861, 0.9905, 0.5953], ["Ta", 0.8674, 0.3392, 0.8269], ["O", 0.1417, 0.6178, 0.4621], ["O", 0.9594, 0.3121, 0.7777], ["Ga", 0.9757, 0.8529, 0.9341], ["O", 0.1064, 0.4673, 0.9446], ["O", 0.2857, 0.407, 0.8008], ["O", 0.8433, 0.7301, 0.5142], ["O", 0.5916, 0.1369, 0.8223], ["O", 0.644, 0.8496, 0.5079], ["O", 0.3059, 0.0973, 0.9466], ["O", 0.7971, 0.696, 0.7507], ["Ta", 0.4298, 0.6192, 0.6532], ["O", 0.091, 0.1301, 0.9778], ["O", 0.8909, 0.4987, 0.7086], ["Ga", 0.6688, 0.7851, 0.7508], ["Ga", 0.3028, 0.4347, 0.6097], ["O", 0.6308, 0.0858, 0.4701], ["Ga", 0.8813, 0.648, 0.7059], ["O", 0.5257, 0.4007, 0.8119], ["Ga", 0.6246, 0.2895, 0.8128], ["O", 0.3133, 0.2876, 0.5932], ["O", 0.2817, 0.0811, 0.7783], ["O", 0.8324, 0.277, 0.5817], ["O", 0.4655, 0.3926, 0.4901], ["Ga", 0.365, 0.1169, 0.731], ["O", 0.6012, 0.128, 0.6739], ["O", 0.4052, 0.46, 0.5666], ["O", 0.5622, 0.2534, 0.5502], ["O", 0.227, 0.8319, 0.6152], ["O", 0.8901, 0.3648, 0.9673], ["O", 0.4097, 0.7689, 0.7834], ["O", 0.7685, 0.2842, 0.5084], ["O", 0.9929, 0.8981, 0.6778], ["O", 0.2344, 0.6104, 0.5474], ["Ga", 0.4965, 0.8303, 0.9061], ["Ta", 0.9757, 0.2074, 0.6077], ["O", 0.9251, 0.5124, 0.5706], ["O", 0.8687, 0.1647, 0.8186], ["O", 0.3007, 0.1787, 0.6868], ["O", 0.4259, 0.5984, 0.8526], ["Ta", 0.3173, 0.8968, 0.7822], ["O", 0.1314, 0.2458, 0.8199], ["O", 0.3819, 0.4693, 0.6566], ["O", 0.9005, 0.879, 0.5898], ["O", 0.4248, 0.8814, 0.5556], ["Ga", 0.9452, 0.8042, 0.6377], ["O", 0.7321, 0.3109, 0.8534], ["Ga", 0.475, 0.0878, 0.8539], ["O", 0.9624, 0.9648, 0.8491], ["Ta", 0.4694, 0.0348, 0.9545], ["O", 0.5736, 0.8924, 0.9524], ["Ga", 0.7116, 0.1994, 0.5518], ["O", 0.7568, 0.0896, 0.734], ["O", 0.0819, 0.7744, 0.8806], ["O", 0.8079, 0.4731, 0.8006], ["O", 0.6762, 0.9165, 0.6267], ["O", 0.9724, 0.353, 0.6429], ["O", 0.1232, 0.1801, 0.6399], ["O", 0.7239, 0.2772, 0.7678], ["O", 0.3984, 0.0819, 0.6128], ["Ta", 0.1013, 0.1125, 0.9195], ["Ga", 0.8599, 0.0753, 0.8642], ["Ga", 0.2286, 0.5402, 0.4976], ["O", 0.7408, 0.6142, 0.9563], ["Ga", 0.0406, 0.6588, 0.7729], ["O", 0.1761, 0.2544, 0.9118], ["O", 0.0808, 0.7575, 0.5541], ["O", 0.2538, 0.6215, 0.9508], ["Ga", 0.4988, 0.7027, 0.822], ["Ga", 0.4595, 0.8496, 0.6962], ["O", 0.2174, 0.3864, 0.5029], ["Ta", 0.426, 0.3098, 0.5353], ["Ga", 0.399, 0.4457, 0.8363], ["O", 0.2274, 0.88, 0.8259], ["Ta", 0.1115, 0.6195, 0.9189], ["O", 0.8724, 0.7918, 0.8979], ["O", 0.4496, 0.903, 0.6434], ["Ta", 0.7028, 0.6626, 0.5353], ["O", 0.9606, 0.0163, 0.7592], ["O", 0.4232, 0.963, 0.7324], ["O", 0.9563, 0.2159, 0.7084], ["O", 0.0364, 0.8187, 0.7883], ["Ta", 0.3377, 0.2724, 0.9189], ["O", 0.381, 0.9214, 0.9845], ["O", 0.7747, 0.0483, 0.5417], ["O", 0.9413, 0.6466, 0.8188], ["O", 0.1064, 0.9441, 0.93], ["Ga", 0.2036, 0.8879, 0.8816], ["Ga", 0.2861, 0.1808, 0.6315], ["O", 0.803, 0.8016, 0.8234], ["Ga", 0.8888, 0.3591, 0.6911], ["O", 0.3714, 0.61, 0.4899], ["Ga", 0.9503, 0.8253, 0.5377], ["Ga", 0.3974, 0.6066, 0.5491], ["O", 0.6107, 0.8135, 0.7012], ["O", 0.4432, 0.9805, 0.8142]]}, "definitions": "The barrier for holes is the channel's valence edge less the insulator's, and that for electrons is the insulator's conduction edge less the channel's. By our own rule, the glass's valence edge passes over one filled level for every 20 anions, which in oxides usually puts it 0.2 to 0.7 eV under the highest, and with nitrogen can put it further. Its conduction edge passes over up to as many empty levels that are spread over fewer than ten atoms.", "run_times": ["r²SCAN and HSE06 on the channel's crystal in our DFT code (8 atoms): 28 s on 16 vCPUs (AMD EPYC).", "melt, quench and vibrations of the glass with PET-MAD, 6 runs (112 atoms): 1,640 to 2,777 s each on 4 vCPUs (AMD EPYC).", "r²SCAN relaxation of the glass in our DFT code, 6 runs (112 atoms): 153 to 510 s each on 16 vCPUs (AMD EPYC, Intel Xeon).", "levels of the glass in our DFT code, once with HSE06 and twice with dielectric-dependent PBE0, 6 runs (112 atoms): 334 to 880 s each on 16 vCPUs (AMD EPYC, Intel Xeon).", "melt and quench of the insulator on the channel with PET-MAD, 10 runs (257 atoms): 969 to 1,777 s each on 16 vCPUs (AMD EPYC, Intel Xeon).", "r²SCAN relaxation of the stack in our DFT code, 10 runs (257 atoms): 211 to 493 s each on 16 vCPUs (AMD EPYC, Intel Xeon)."]}